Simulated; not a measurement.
{"formula": "Sn3MoF9", "space_group": "Cc", "property": "orbital make-up of the electronic states", "method": {"name": "r²SCAN+U (U = 2.7 eV on Mo), with Löwdin's projections of the states", "program": "our DFT code", "known_error": "In our tests on eleven compounds of Cr to Ni, VASP's U, which acts on other orbitals than our DFT code's, gave the d states 1 to 9 points more of the valence edge, in one made the lowest empty state another band's, and moved the d states' centre up by up to 0.4 eV and the anion's p down by up to 0.6 in the five where those were compared, while another choice of orbitals often changes a share by 10 to 60% of itself."}, "notes": ["Our DFT code projects the states on free atoms' orbitals, made orthogonal by Löwdin's method, and our own script averages over energy, so counts and shares are approximate.", "A shell's centre is the mean energy of the middle 80% of its filled states, over all its element's atoms, and its marks are the means around their 10% and 90% points. Its count includes its share of the bonds, so a formally empty shell has one too.", "What a shell has below the lowest energy that is counted, as in the 2s bands of N, O and F, is left out, so its count can be short.", "Energies are from the valence-band top, and states are counted down to −12 eV, or −17 for Sn 5s. A shell may have gaps between its marks, so its centre is a mean and needn't be a level. Weight in a distant band can pull a mark far out, and the centre too.", "The U lowers the filled states of the shell that it acts on and raises the empty ones, so these figures depend on its size.", "The shares of the highest filled and the lowest empty state are means over any states that are degenerate with them. Those within 0.3 eV can differ, since a flatter band nearby can outweigh that state.", "The rest of the states lies in shells that aren't named, such as most elements' outer s, or in no orbital, as between the atoms. Most metals' empty p shells aren't projected on, so their neighbours' counts and shares take in part of that weight.", "These states are calculated without spin–orbit coupling, which would split Sn 5p.", "The remaining notes are on the crystal's structure and ground state.", "The gap in r²SCAN+U may be too narrow, but a U on Mo or W can also open a gap in a crystal that is really a metal.", "r²SCAN+U can choose the wrong magnetic order, or give one to a crystal that really has none."], "caution": "The crystal's structure or ground state is in some doubt; see the notes after the results.", "values": {"filled_shells": {"Sn 5s": {"electrons_per_atom": 1.7, "centre_eV": -3.6, "lower_mark_eV": -8.0, "upper_mark_eV": -0.8}, "Sn 5p": {"electrons_per_atom": 0.9, "centre_eV": -3.7, "lower_mark_eV": -6.1, "upper_mark_eV": -0.8}, "Mo 4d": {"electrons_per_atom": 3.8, "centre_eV": -2.35, "lower_mark_eV": -5.9, "upper_mark_eV": -0.1}, "F 2p": {"electrons_per_atom": 5.6, "centre_eV": -4.46, "lower_mark_eV": -6.3, "upper_mark_eV": -3.0}}, "shares_within_0.3_eV_of_the_valence_band_top_percent": {"Mo 4d": 63, "F 2p": 29, "Sn 5s": 3, "Sn 5p": 2, "the rest": 2}, "shares_within_0.3_eV_of_the_conduction_band_bottom_percent": {"Sn 5p": 75, "F 2p": 10, "Sn 5s": 4, "Mo 4d": 2, "the rest": 10}, "shares_of_the_highest_filled_state_percent": {"Mo 4d": 54, "F 2p": 32, "Sn 5s": 8, "Sn 5p": 4, "the rest": 2}, "shares_of_the_lowest_empty_state_percent": {"Sn 5p": 75, "F 2p": 9, "Sn 5s": 4, "Mo 4d": 2, "the rest": 10}, "other_spins_edge_below_the_valence_band_top_eV": 0.62, "other_spins_edge_above_the_conduction_band_bottom_eV": 0.0, "top_and_bottom_have_opposite_spins": true}, "structure": {"cell": {"a": 11.619, "b": 7.524, "c": 12.498, "beta": 108.96}, "sites": [["Sn", "4a", 0, 0.2072, 0], ["Sn", "4a", 0.132, 0.1318, 0.3252], ["Sn", "4a", 0.4921, 0.1912, 1.0405], ["Mo", "4a", 0.3102, 0.5482, 0.678], ["F", "4a", 0.0386, 0.2693, 0.1743], ["F", "4a", 0.2006, 0.2767, 0.0618], ["F", "4a", 0.0737, 0.0518, 0.5492], ["F", "4a", 0.1605, 0.379, 0.6569], ["F", "4a", 0.2696, 0.3208, 0.3062], ["F", "4a", 0.3558, 0.4286, 0.548], ["F", "4a", 0.4617, 0.2962, 0.1964], ["F", "4a", 0.6008, 0.1644, 0.9224], ["F", "4a", 0.4302, 0.3994, 0.8066]], "relaxed_in": "r²SCAN+U (U = 2.7 eV on Mo)", "starting_structure": "a calculated one from the Alexandria database"}, "ground_state": {"method": "r²SCAN+U", "program": "our DFT code", "energy_above_hull_meV_per_atom": 38, "magnetic_order": "ferromagnetic", "kind_of_order_is_decided_in_this_method": false}, "notes_on_the_results": {"notes": ["The remaining notes are on the crystal's structure and ground state.", "The crystal's relaxation moved far from the starting structure.", "The magnetic order is undecided, since the lowest states are too close to rank with confidence."]}, "run_times": {"this_property": ["Our DFT code, r²SCAN+U single point with density of states (26 atoms, 48 k-points, 405-point k-mesh for the density of states, spin-polarised): 5.7 min on 16 vCPUs (AMD EPYC)."]}}